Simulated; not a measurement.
{"material": "amorphous As₁₅Ge₆S₇₉", "nominal_atomic_percent": {"As": 15.0, "Ge": 6.0, "S": 79.0}, "how_its_cells_were_made": "A learned potential (a NEP) cooled 6 melts of about 100 atoms (starting temperature 1200 K) at 0.7 K/ps, under 0.3 GPa, and another, PET-MAD, annealed them. VASP, in r²SCAN+rVV10 without spin, then relaxed each glass's atoms and volume at 0 K. The melts were cooled under a load, which was chosen to bring six trial glasses near their measured densities. So fast a quench leaves more disorder than a real glass has, and the composition may really crystallise or unmix.", "cell": "Number 4 of 6. One cell's values scatter about the glass's.", "atoms_in_the_cell": {"As": 14, "Ge": 6, "S": 77}, "structure": {"method": "A learned potential's quench, last relaxed in r²SCAN+rVV10 by our DFT code.", "cubic_cell_side_angstrom": 13.799, "positions_angstrom": {"As": [[5.74, 3.3, 7.44], [9.04, 6.04, 7.25], [8.46, 13.65, 10.25], [1.62, 1.41, 1.86], [5.62, 8.89, 12.25], [11.32, 2.08, 4.47], [2.0, 6.78, 12.63], [1.51, 3.44, 13.18], [3.15, 0.34, 10.99], [12.5, 5.69, 6.15], [10.56, 7.22, 12.87], [8.87, 10.23, 5.4], [9.2, 6.22, 2.06], [13.6, 4.45, 3.43]], "Ge": [[1.67, 11.29, 5.77], [2.07, 2.87, 9.71], [1.9, 0.37, 7.53], [11.06, 13.51, 2.53], [10.67, 8.86, 8.17], [6.33, 7.02, 1.5]], "S": [[4.04, 5.7, 10.38], [12.86, 8.28, 10.64], [6.36, 13.11, 9.53], [2.27, 2.57, 7.52], [0.61, 10.76, 7.72], [10.64, 11.38, 3.1], [3.23, 13.11, 8.94], [0.77, 8.75, 7.7], [4.82, 10.3, 6.63], [6.09, 11.27, 3.76], [12.52, 8.41, 12.65], [11.28, 5.18, 13.64], [12.6, 13.51, 9.23], [11.52, 3.65, 2.87], [7.6, 8.16, 11.26], [2.94, 10.06, 13.22], [6.08, 4.79, 5.75], [3.37, 7.06, 3.17], [7.91, 2.0, 10.8], [10.36, 5.05, 5.67], [2.42, 8.22, 9.05], [13.62, 3.73, 5.57], [2.16, 8.42, 0.38], [1.95, 13.21, 0.74], [10.17, 8.08, 1.11], [6.51, 1.41, 4.67], [10.94, 12.55, 8.56], [1.04, 1.18, 10.77], [7.57, 7.29, 3.32], [9.55, 1.11, 3.34], [3.0, 9.92, 9.9], [6.26, 9.08, 0.62], [10.53, 3.96, 12.16], [3.1, 5.92, 4.84], [6.42, 11.13, 9.96], [10.53, 11.75, 5.15], [11.79, 9.88, 9.83], [4.02, 5.64, 12.48], [6.01, 5.61, 9.85], [11.79, 8.73, 6.19], [12.81, 0.47, 3.65], [6.69, 7.53, 9.53], [9.49, 0.19, 8.24], [11.3, 13.61, 0.29], [8.09, 13.15, 0.69], [12.08, 2.92, 11.34], [2.48, 13.38, 5.53], [4.47, 12.13, 2.76], [1.11, 5.47, 0.43], [5.39, 1.3, 6.38], [9.76, 12.37, 13.52], [5.92, 11.15, 12.02], [5.88, 11.87, 5.69], [0.97, 10.48, 2.52], [1.82, 10.53, 11.56], [13.08, 6.56, 4.12], [7.98, 1.36, 0.28], [0.8, 4.74, 9.96], [8.82, 10.03, 7.66], [6.75, 1.63, 12.45], [10.16, 8.38, 5.0], [5.09, 1.69, 3.17], [13.76, 2.32, 0.6], [0.04, 10.77, 4.33], [5.28, 0.04, 1.95], [4.43, 5.88, 1.82], [4.67, 6.23, 6.14], [7.97, 2.81, 7.46], [10.43, 6.77, 8.89], [12.8, 3.81, 9.58], [3.32, 9.81, 5.35], [7.69, 5.62, 0.42], [13.5, 0.01, 7.35], [0.38, 11.96, 1.21], [8.77, 4.25, 8.66], [4.04, 2.43, 10.65], [3.18, 2.44, 0.55]]}}, "density": {"method": "The volume that VASP's r²SCAN+rVV10 gave after the learned potential's quench.", "known_error": "It was about 4% under the measured density in 32 chalcogenide glasses and films.", "g_per_cm3": 2.5}, "thermal_conductivity": {"method": "Calculated by the harmonic theory of Allen and Feldman, in r²SCAN+rVV10 without spin, by our plane-wave PAW DFT code. That relaxed the cell's atoms again at its volume, to 0.003 eV/Å, and found its force constants by perturbation theory, at 300 eV and Γ. They were interpolated to 4×4×4 wavevectors, with the long-ranged forces of the Born charges. A mode's diffusivity sums its couplings to the others by the heat flux, and we gave that sum's delta function a Gaussian's standard deviation of 0.64 meV, which is four spacings of the lower half of the modes. The modes have Bose–Einstein statistics, and the structure is frozen at every temperature. Anharmonicity, the long free paths of sound waves, any electrons' heat and a film's interfaces are left out.", "known_error": "It usually reads low, and it failed its check on changes. For about 35 chalcogenide glasses and films at room temperature, it gave a median of about 0.75 of the measured value, and 0.6 to 1.15 for eight in ten. Most bulk selenides read about 0.7, as did Ge₂Sb₂Te₅, the best-measured film, while one laboratory's films and two Te-rich glasses mostly read high. It followed the changes among bulk Ge–Ga–Se glasses, but among like tellurides it did worse than assuming none. Other temperatures are unchecked, and many such glasses soften or crystallise below 600 K.", "cautions": ["Some of these results are doubtful; see the notes after them."], "at_300_k_w_per_m_k": 0.165, "along_x_y_and_z_at_300_k_w_per_m_k": [0.157, 0.177, 0.16], "by_temperature_w_per_m_k": {"100 K": 0.143, "150 K": 0.155, "200 K": 0.16, "250 K": 0.163, "300 K": 0.165, "400 K": 0.167, "500 K": 0.168, "600 K": 0.168}, "notes_on_the_results": {"cautions": ["In this cell, some interpolated modes away from Γ are imaginary, and are left out."]}}, "dielectric_response": {"method": "Perturbation theory in r²SCAN+rVV10 by our DFT code, on one shifted k-point, with the ions' part from the harmonic modes at Γ. One soft mode can dominate that part in a cell.", "known_error": "These weren't checked against measurements, and defect levels in a quenched cell's gap can inflate them. In 99 chalcogenide cells the electronic constant was a median 6% above that of a method in VASP, and the static one 9%.", "electronic_dielectric_constant": 4.98, "static_dielectric_constant": 6.18, "mean_born_charges_e": {"As": 1.81, "Ge": 2.46, "S": -0.52}}, "run_times": ["r²SCAN+rVV10 relaxation, perturbation theory with a field and Allen–Feldman sums in our DFT code (97 atoms): 567 s on 16 vCPUs (AMD EPYC)."]}